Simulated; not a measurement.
{"material": "amorphous Al₂O₃ on GaN", "family": "amorphous insulators on GaN and silicon carbide", "design": {"channel": "GaN", "host": "Al", "guest": "Al", "share": 0.1, "nitrogen": 0}, "what": "band alignment of amorphous Al₂O₃ on GaN(0001)", "method": "The line-up is the mean of 10 stacks in r²SCAN, and the insulator's edges are the median of 6 vibrating cells in dielectric-dependent PBE0. All were quenched with the learned potential PET-MAD. The channel's edges are HSE06's, with spin–orbit coupling. The code is our DFT code, but for the channel's lattice and spin–orbit shift and the permittivity, which are VASP's. The interfaces are abrupt, with no interlayer. A stack has a gap if r²SCAN gives it over 0.3 eV at its one k-point. The others are averaged in, and the barriers are unsound if they are the majority. VASP is version 6.6.1, in our patched build r9 for the channel, and our patched build r10 for the permittivity. Stacks and cells of the glass are tested by their structures, with limits of our own, and those that fail are left out of the means. A stack fails if no chain of bonds leads through its insulator, if it holds a molecule of N₂, or if it partly crystallised. A cell of the glass fails for either of the last two reasons, and also counts as partly crystallised if neighbouring cations' bond-order vectors q₆ overlap by over 0.5 on average. One with a bond between two anions is also run in r²SCAN on 2×2×2 k-points, and fails unless it has a gap of at least 0.5 eV there. Any that fail several tests are counted under only one. The method's own check against measurements was made without these tests. PET-MAD gives forces in two ways, as the gradient of its energy and by a quicker direct prediction, which needn't agree with it. The glass alone was quenched with the gradient. The stacks, and the glasses in the method's own check against measurements, were quenched with the direct forces. On average, the middles of the stacks' films are 95% as dense as the glass. The optical permittivity is from r²SCAN in VASP.", "check_against_measurements": {"summary": "Barriers for holes were compared with 18 photoemission values from three groups, mostly of simple oxides on GaN. A change of insulator within one group's values was 0.63 eV off, against 1.03 eV for predicting no change, but among the metal oxides alone it was hardly better than predicting no change. Barriers for electrons failed the same check (1.6 eV off, no better than no change), and oxynitrides, the interface's own dipole and the other properties are unchecked.", "properties": {"barrier for holes": {"bar": "missed, with an error in a change of 0.63 eV, where 0.5 was allowed and predicting no change gives 1.03", "least_change_taken_as_resolved": "0.65 eV"}}, "failed": {"barrier for electrons": "an error in a change of 1.63 eV, against a bar of 0.50 and 1.60 for predicting no change"}}, "known_limit": "Against 12 measured cases on GaN and SiC, ten of this method's conduction edges were within about 0.8 eV, as often high as low. MgO's was about 3 eV too low, and that of an oxide of Al and Ti 1.5 eV too high. So a change in the barrier for electrons between insulators was no better than predicting none.", "caveats": ["By our own rule, a cell is partly crystallised if its cations' strongest Bragg peak is over half a perfect crystal's. Glassy ones have 0.15 to 0.4 of it, and some lie between.", "The hybrid's gaps of these glasses can miss those of real films by about 2 eV either way. Silica's is 9.9 eV against a measured 8.9 (Afanas'ev and Stesmans, 2000), and MgO's barriers on GaN are 2.3 eV for holes and 0.1 for electrons, against a measured 1.2 and 2.8 (Supardan and colleagues, 2019)."], "against_photoemission": "In this design's mean, the insulator's conduction edge over the channel's valence edge is 0.22 eV above the median of 3 series of measurements (whose values span 0.8 eV), and the barrier for holes is within 0.1 eV of the median of 2 series of measurements (whose values span 0.8 eV).", "percent_of_stacks_with_a_gap": 100.0, "channel_gap_ev": 3.154, "values": {"electron_barrier_ev": 2.442, "hole_barrier_ev": 1.421, "insulator_gap_ev": 7.017, "density_g_cm3": 3.015, "optical_permittivity": 2.713}, "standard_errors_of_sampling": {"electron_barrier_ev": 0.111, "hole_barrier_ev": 0.136, "insulator_gap_ev": 0.082, "density_g_cm3": 0.067, "optical_permittivity": 0.039}, "tests_of_the_structures": {"stacks": {"calculated": 10, "passed": 10}, "cells_of_the_glass": {"calculated": 6, "passed": 6}}, "definitions": "The barrier for holes is the channel's valence edge less the insulator's, and that for electrons is the insulator's conduction edge less the channel's. By our own rule, the glass's valence edge passes over one filled level for every 20 anions, which in oxides usually puts it 0.2 to 0.7 eV under the highest, and with nitrogen can put it further. Its conduction edge passes over up to as many empty levels that are spread over fewer than ten atoms.", "run_times": ["r²SCAN and HSE06 on the channel's crystal in our DFT code (4 atoms): 11 s on 16 vCPUs (Intel Xeon).", "melt and quench of the insulator on the channel with PET-MAD, 10 runs (307 atoms): 891 to 2,521 s each on 16 vCPUs (AMD EPYC, Intel Xeon).", "r²SCAN relaxation of the stack in our DFT code, 10 runs (397 atoms): 236 to 641 s each on 16 vCPUs (AMD EPYC, Intel Xeon).", "melt, quench and vibrations of the glass with PET-MAD, on its energy's gradient, 6 runs (125 atoms): 4,815 to 4,886 s each on 4 vCPUs (AMD EPYC).", "r²SCAN relaxation of the glass in our DFT code, 6 runs (125 atoms): 53 to 286 s each on 16 vCPUs (AMD EPYC).", "levels of the glass in our DFT code, once with HSE06 and twice with dielectric-dependent PBE0, 6 runs (125 atoms): 140 to 307 s each on 16 vCPUs (AMD EPYC, Intel Xeon)."]}